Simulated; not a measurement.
{"material": "amorphous Hf₀.₇Ta₀.₃O₂.₁₅ on monolayer MoS₂", "family": "amorphous insulators on monolayer channels", "design": {"channel": "MoS2", "host": "Hf", "guest": "Ta", "share": 0.3, "nitrogen": 0}, "what": "one periodic stack of amorphous Hf₀.₇Ta₀.₃O₂.₁₅ and monolayer MoS₂, with two interfaces", "formula": "Hf24Mo12Ta10H8O77S24", "method": "A stack is periodic, with one perfect trigonal prismatic sheet of 12 formula units between the two faces of a film of the insulator. The film was melted and quenched alone by the learned potential PET-MAD, with every mass set to 25 u, and four hydrogens on each face, which extra anions balance (two H₂O in an oxide). Restraints kept it within 21 Å, the anions apart, and each hydrogen on an anion near its face. That potential, with D3's dispersion, laid the sheet on the film and set the stack's height. Then r²SCAN+rVV10 relaxed its atoms for up to about eight steps at Γ, and r²SCAN at one other k-point lined up the sheet and the film's middle by the potentials at their atoms. The insulator's edges are medians over 6 cells of the glass alone, which PET-MAD quenched and r²SCAN relaxed. They are from PBE0 with 1/ε∞ of exact exchange, in one snapshot of PET-MAD's zero-point and 300 K vibrations. The sheet is cut from the 2H crystal, as r²SCAN+rVV10 relaxes that. Its edges are the free sheet's in HSE06, each moved as spin–orbit coupling moves r²SCAN's. The code is our DFT code, but for the crystal, the spin–orbit shifts and the glass's ε∞, which are VASP's.", "check_against_measurements": {"summary": "This method failed its check, against 20 barriers for holes by photoemission on MoS₂ and WS₂ of one or more layers. A change of insulator was 1.31 eV off (root mean square), where 0.5 was allowed and predicting no change gives 1.28. The values were 1.0 eV off, and the worst, one each of TiO₂ and ZnO, 2.5 eV. Three changes of channel on silica were 0.95 eV off, against 0.57. Six conduction edges by internal photoemission were from 0.4 eV too low to 1.4 eV too high. These figures are from before hydrogen was tethered to the anions in the melt. The channel's gap, which the barrier for electrons subtracts, is unchecked, as are the density, the permittivity and the bonds.", "properties": {}}, "caveats": ["The barriers rest on the dipoles of the film's faces, which the potential and the assumed amount of hydrogen set, and the standard errors leave that out. The potential feels no long-range field, and nothing keeps a film unpolarised. So a stack's barriers are for the film's middle, between faces whose own can differ by 2 eV. An insulator that is grown on a sheet may meet it quite differently, and its screening of the sheet's gap isn't included.", "A stack has a gap if r²SCAN gives it over 0.3 eV at its one k-point. The others are averaged in, and the mean is unsound if they are the majority.", "By our own rule, a cell is partly crystallised if its cations' strongest Bragg peak is over half a perfect crystal's. Glassy ones have 0.15 to 0.4 of it, and some lie between.", "The hybrid's gaps of these glasses can miss those of real films by about 2 eV either way. Silica's is 9.9 eV against a measured 8.9 (Afanas'ev and Stesmans, 2000).", "The quick quench leaves defects in some films, such as molecules of water, or silicon with under four anions."], "against_photoemission": "This very pair wasn't compared. In the check's HfO₂ on multilayer MoS₂, the barrier for holes is 0.19 eV above the median of 2 series of measurements (whose values span 0.2 eV). This design may miss by another amount.", "this_stack": {"electron_barrier_ev": 1.748, "hole_barrier_ev": 1.93, "r2scan_gap_at_one_k_point_ev": 2.134}, "mean_of_all_stacks": {"electron_barrier_ev": 1.835, "hole_barrier_ev": 1.841, "percent_with_a_gap": 100.0}, "partly_crystallised": false, "strongest_bragg_peak_of_the_cations": 0.313, "closest_pair_across_without_hydrogen": {"atoms": "S–O", "angstrom": 3.06}, "hydrogens_on_no_anion": 0, "oxygens_with_two_or_more_hydrogens": 0, "quench_ps": 13.8, "structure_from_learned_potential": {"lattice_angstrom": [[11.0, 0.0, 0.0], [-5.5, 9.526, 0.0], [0.0, 0.0, 25.537]], "sites_fractional": [["Mo", 0.1643, 0.6689, 0.0617], ["S", 0.8294, 0.3355, 0.0004], ["S", 0.8308, 0.3362, 0.1223], ["Mo", 0.3309, 0.0018, 0.0623], ["S", 0.9975, 0.6687, 0.0009], ["S", 0.997, 0.6683, 0.1225], ["Mo", 0.1645, 0.169, 0.0613], ["S", 0.831, 0.8354, 0.0008], ["S", 0.8299, 0.8349, 0.1223], ["Mo", 0.331, 0.5026, 0.0616], ["S", 0.9974, 0.1698, 0.0007], ["S", 0.9988, 0.1726, 0.1212], ["Mo", 0.4965, 0.8348, 0.0621], ["S", 0.1647, 0.5035, 0.0004], ["S", 0.1635, 0.5022, 0.1223], ["Mo", 0.4973, 0.3355, 0.0617], ["S", 0.1649, 0.0011, 0.0014], ["S", 0.1635, 0.0026, 0.1228], ["Mo", 0.6636, 0.6688, 0.0615], ["S", 0.3311, 0.3356, 0.0006], ["S", 0.3307, 0.3358, 0.1225], ["Mo", 0.8303, 0.0026, 0.0615], ["S", 0.4976, 0.6695, 0.0008], ["S", 0.4976, 0.6688, 0.1227], ["Mo", 0.6637, 0.1697, 0.0619], ["S", 0.3308, 0.8357, 0.0012], ["S", 0.3302, 0.835, 0.1229], ["Mo", 0.83, 0.5016, 0.0615], ["S", 0.4966, 0.1685, 0.0012], ["S", 0.4975, 0.1697, 0.1229], ["Mo", 0.9973, 0.8352, 0.0619], ["S", 0.6635, 0.5022, 0.0008], ["S", 0.6638, 0.5025, 0.1224], ["Mo", 0.9968, 0.337, 0.0609], ["S", 0.6618, 0.002, 0.0016], ["S", 0.6637, 0.0031, 0.1227], ["O", 0.4431, 0.6528, 0.4642], ["O", 0.8622, 0.5404, 0.6637], ["Hf", 0.4746, 0.5132, 0.508], ["Hf", 0.6372, 0.7714, 0.4215], ["Hf", 0.7849, 0.3826, 0.3828], ["O", 0.6276, 0.7204, 0.7599], ["O", 0.7918, 0.0119, 0.8903], ["O", 0.8435, 0.7651, 0.5814], ["O", 0.2, 0.7946, 0.4977], ["Hf", 0.4724, 0.2637, 0.4175], ["O", 0.1454, 0.3109, 0.7335], ["Hf", 0.2839, 0.5622, 0.4107], ["O", 0.3631, 0.1272, 0.8225], ["O", 0.3196, 0.6436, 0.76], ["O", 0.1567, 0.9924, 0.5191], ["O", 0.0642, 0.167, 0.4162], ["O", 0.9482, 0.7685, 0.4836], ["O", 0.1307, 0.1169, 0.8997], ["O", 0.8109, 0.6284, 0.7602], ["O", 0.1875, 0.2777, 0.2706], ["O", 0.5723, 0.9199, 0.4143], ["Hf", 0.3515, 0.9876, 0.5256], ["O", 0.952, 0.907, 0.7141], ["Hf", 0.4711, 0.1925, 0.6556], ["O", 0.6439, 0.8165, 0.2542], ["O", 0.5757, 0.3102, 0.7283], ["Ta", 0.1714, 0.221, 0.3431], ["Ta", 0.9856, 0.2544, 0.461], ["O", 0.8587, 0.7432, 0.2727], ["O", 0.6283, 0.4885, 0.5436], ["Ta", 0.4821, 0.6922, 0.2884], ["O", 0.8012, 0.9824, 0.787], ["Hf", 0.9661, 0.5958, 0.7302], ["O", 0.743, 0.7522, 0.3556], ["O", 0.2844, 0.1459, 0.6931], ["O", 0.7149, 0.6889, 0.6659], ["O", 0.6122, 0.1723, 0.6042], ["O", 0.4252, 0.1003, 0.4645], ["O", 0.9066, 0.8508, 0.836], ["O", 0.5303, 0.7607, 0.8515], ["O", 0.5051, 0.4788, 0.7974], ["O", 0.9152, 0.5657, 0.4225], ["Hf", 0.9844, 0.0713, 0.8489], ["O", 0.7503, 0.9818, 0.6015], ["O", 0.8196, 0.4934, 0.3148], ["O", 0.3216, 0.582, 0.2481], ["Ta", 0.7549, 0.1447, 0.5783], ["Hf", 0.7434, 0.5643, 0.6118], ["O", 0.9033, 0.2901, 0.611], ["O", 0.661, 0.6276, 0.4622], ["O", 0.4269, 0.7976, 0.6591], ["Hf", 0.0526, 0.3425, 0.6641], ["Ta", 0.7057, 0.5805, 0.3203], ["O", 0.0426, 0.147, 0.5149], ["Hf", 0.0144, 0.9805, 0.4579], ["O", 0.1476, 0.7665, 0.7232], ["Hf", 0.6471, 0.97, 0.8297], ["O", 0.1098, 0.0915, 0.786], ["O", 0.4532, 0.0399, 0.7047], ["O", 0.899, 0.578, 0.5541], ["Hf", 0.8543, 0.8979, 0.6399], ["O", 0.0543, 0.9735, 0.6129], ["Ta", 0.5902, 0.0082, 0.3523], ["O", 0.0077, 0.4368, 0.722], ["O", 0.9513, 0.1141, 0.6754], ["O", 0.2044, 0.4019, 0.3621], ["O", 0.1337, 0.4329, 0.4685], ["O", 0.8165, 0.9237, 0.4493], ["O", 0.0218, 0.0422, 0.3261], ["O", 0.4636, 0.8623, 0.3085], ["O", 0.9915, 0.2508, 0.8316], ["Ta", 0.1134, 0.1247, 0.7146], ["O", 0.6789, 0.3598, 0.4524], ["Hf", 0.5935, 0.5113, 0.7254], ["O", 0.0113, 0.5416, 0.8078], ["O", 0.5997, 0.1856, 0.364], ["Hf", 0.1068, 0.4178, 0.7936], ["Ta", 0.3439, 0.732, 0.5963], ["O", 0.4546, 0.8903, 0.5533], ["Hf", 0.1005, 0.7502, 0.4294], ["Hf", 0.5123, 0.1425, 0.7789], ["O", 0.7561, 0.0326, 0.327], ["O", 0.467, 0.656, 0.3629], ["Ta", 0.441, 0.6091, 0.8055], ["Hf", 0.8428, 0.9251, 0.2895], ["O", 0.3265, 0.206, 0.3597], ["Ta", 0.8242, 0.8129, 0.7716], ["O", 0.8896, 0.2849, 0.4059], ["O", 0.2729, 0.4831, 0.8401], ["O", 0.1088, 0.9216, 0.4057], ["O", 0.3495, 0.113, 0.5871], ["Hf", 0.3683, 0.4625, 0.6284], ["O", 0.3394, 0.355, 0.5569], ["Hf", 0.1836, 0.1539, 0.5698], ["O", 0.1854, 0.2712, 0.6358], ["O", 0.4233, 0.5102, 0.7012], ["O", 0.6616, 0.1576, 0.8247], ["Hf", 0.7855, 0.5535, 0.4871], ["O", 0.3961, 0.3672, 0.4534], ["O", 0.1938, 0.7731, 0.5971], ["O", 0.5515, 0.551, 0.281], ["O", 0.9331, 0.0373, 0.227], ["O", 0.4672, 0.927, 0.7881], ["O", 0.6135, 0.4442, 0.3721], ["O", 0.5429, 0.4108, 0.6422], ["Hf", 0.3469, 0.8229, 0.7267], ["O", 0.4425, 0.6257, 0.5743], ["Hf", 0.0373, 0.7928, 0.5588], ["O", 0.8217, 0.1954, 0.5089], ["O", 0.2139, 0.5239, 0.6295], ["O", 0.2145, 0.6852, 0.3921], ["H", 0.9095, 0.7293, 0.245], ["H", 0.8817, 0.0292, 0.1957], ["H", 0.1217, 0.2086, 0.2459], ["H", 0.2655, 0.4796, 0.2516], ["H", 0.7735, 0.0026, 0.9275], ["H", 0.2766, 0.122, 0.8106], ["H", 0.9985, 0.576, 0.8406], ["H", 0.2259, 0.1367, 0.8971]]}, "structure_after_r2scan": {"lattice_angstrom": [[11.0, 0.0, 0.0], [-5.5, 9.526, 0.0], [0.0, 0.0, 25.537]], "sites_fractional": [["Mo", 0.1736, 0.6986, 0.0636], ["S", 0.8393, 0.3654, 0.0022], ["S", 0.8408, 0.3662, 0.1247], ["Mo", 0.3406, 0.0319, 0.0643], ["S", 0.0071, 0.6988, 0.0024], ["S", 0.0067, 0.6986, 0.1248], ["Mo", 0.1741, 0.1987, 0.0632], ["S", 0.8408, 0.8655, 0.0021], ["S", 0.8393, 0.8634, 0.1242], ["Mo", 0.3399, 0.5317, 0.0632], ["S", 0.007, 0.1989, 0.0022], ["S", 0.0084, 0.201, 0.1238], ["Mo", 0.5064, 0.8643, 0.064], ["S", 0.1735, 0.5326, 0.0019], ["S", 0.1733, 0.5316, 0.1244], ["Mo", 0.5067, 0.3653, 0.0636], ["S", 0.175, 0.0315, 0.0029], ["S", 0.1734, 0.0323, 0.125], ["Mo", 0.673, 0.6983, 0.0632], ["S", 0.3405, 0.3651, 0.002], ["S", 0.34, 0.3655, 0.1246], ["Mo", 0.8408, 0.032, 0.0636], ["S", 0.5066, 0.6988, 0.0021], ["S", 0.5061, 0.6972, 0.1247], ["Mo", 0.6737, 0.1995, 0.064], ["S", 0.3405, 0.8656, 0.0028], ["S", 0.34, 0.8643, 0.1252], ["Mo", 0.8399, 0.5321, 0.0635], ["S", 0.5066, 0.1983, 0.0028], ["S", 0.5073, 0.1995, 0.1252], ["Mo", 0.0072, 0.8655, 0.0636], ["S", 0.6731, 0.5316, 0.0022], ["S", 0.6733, 0.5323, 0.1247], ["Mo", 0.0067, 0.3661, 0.063], ["S", 0.6729, 0.0322, 0.0034], ["S", 0.6739, 0.0319, 0.125], ["O", 0.4364, 0.6352, 0.4645], ["O", 0.8365, 0.5268, 0.6691], ["Hf", 0.4686, 0.4978, 0.509], ["Hf", 0.6327, 0.7543, 0.4218], ["Hf", 0.7795, 0.3643, 0.3806], ["O", 0.6334, 0.7159, 0.7546], ["O", 0.7834, 0.0092, 0.8886], ["O", 0.8866, 0.7741, 0.5876], ["O", 0.1954, 0.7764, 0.4946], ["Hf", 0.4664, 0.2443, 0.4178], ["O", 0.1434, 0.3115, 0.7293], ["Hf", 0.2789, 0.5468, 0.4102], ["O", 0.3555, 0.1251, 0.8196], ["O", 0.3044, 0.6334, 0.7556], ["O", 0.1407, 0.9652, 0.5278], ["O", 0.0542, 0.1426, 0.4162], ["O", 0.9414, 0.7432, 0.4821], ["O", 0.1262, 0.1302, 0.8971], ["O", 0.8137, 0.6288, 0.7623], ["O", 0.1807, 0.2592, 0.2721], ["O", 0.567, 0.9019, 0.4141], ["Hf", 0.3447, 0.9724, 0.5283], ["O", 0.9425, 0.9037, 0.7134], ["Hf", 0.4751, 0.1901, 0.6556], ["O", 0.6389, 0.7995, 0.2544], ["O", 0.5837, 0.3022, 0.7264], ["Ta", 0.165, 0.1989, 0.3441], ["Ta", 0.9837, 0.2404, 0.4591], ["O", 0.8489, 0.7242, 0.271], ["O", 0.6298, 0.489, 0.5441], ["Ta", 0.4761, 0.675, 0.2881], ["O", 0.7902, 0.9754, 0.786], ["Hf", 0.9644, 0.5932, 0.7312], ["O", 0.7388, 0.7355, 0.356], ["O", 0.2946, 0.1627, 0.6919], ["O", 0.7088, 0.6902, 0.6596], ["O", 0.6142, 0.1686, 0.6035], ["O", 0.4133, 0.0824, 0.4663], ["O", 0.9051, 0.8558, 0.8375], ["O", 0.5196, 0.7428, 0.84], ["O", 0.5209, 0.4724, 0.7947], ["O", 0.9074, 0.549, 0.4193], ["Hf", 0.9806, 0.0759, 0.8455], ["O", 0.7534, 0.978, 0.5976], ["O", 0.8101, 0.4744, 0.3131], ["O", 0.3157, 0.5676, 0.2472], ["Ta", 0.7535, 0.1386, 0.5751], ["Hf", 0.7443, 0.566, 0.6112], ["O", 0.9054, 0.2879, 0.6047], ["O", 0.6523, 0.6056, 0.4595], ["O", 0.4388, 0.7996, 0.6605], ["Hf", 0.0458, 0.3393, 0.6618], ["Ta", 0.6984, 0.5633, 0.3202], ["O", 0.0462, 0.1363, 0.5149], ["Hf", 0.009, 0.9628, 0.4633], ["O", 0.1411, 0.7634, 0.719], ["Hf", 0.6351, 0.9577, 0.8288], ["O", 0.0988, 0.0893, 0.7807], ["O", 0.4438, 0.0328, 0.7032], ["O", 0.8872, 0.548, 0.5529], ["Hf", 0.8556, 0.8995, 0.6399], ["O", 0.0667, 0.0117, 0.6294], ["Ta", 0.585, 0.9902, 0.3522], ["O", 0.0031, 0.4361, 0.7189], ["O", 0.9394, 0.1195, 0.677], ["O", 0.2001, 0.3804, 0.3647], ["O", 0.1305, 0.4195, 0.4685], ["O", 0.8103, 0.9, 0.4531], ["O", 0.0176, 0.0188, 0.3261], ["O", 0.4588, 0.8455, 0.3082], ["O", 0.9842, 0.2528, 0.8278], ["Ta", 0.1102, 0.1225, 0.7077], ["O", 0.6732, 0.3384, 0.4513], ["Hf", 0.6097, 0.5065, 0.7242], ["O", 0.0113, 0.5418, 0.8064], ["O", 0.5942, 0.1676, 0.3639], ["Hf", 0.107, 0.4162, 0.789], ["Ta", 0.3589, 0.7275, 0.598], ["O", 0.46, 0.8864, 0.5527], ["Hf", 0.0935, 0.7344, 0.4265], ["Hf", 0.5052, 0.1344, 0.7779], ["O", 0.7513, 0.0127, 0.3281], ["O", 0.4621, 0.6391, 0.3626], ["Ta", 0.4385, 0.5903, 0.7932], ["Hf", 0.8385, 0.9089, 0.289], ["O", 0.3223, 0.1872, 0.3596], ["Ta", 0.8243, 0.8139, 0.7725], ["O", 0.891, 0.2735, 0.4032], ["O", 0.2769, 0.4624, 0.8305], ["O", 0.1089, 0.913, 0.4097], ["O", 0.3507, 0.1069, 0.5872], ["Hf", 0.3708, 0.4577, 0.6334], ["O", 0.3404, 0.3494, 0.5607], ["Hf", 0.1851, 0.1464, 0.5726], ["O", 0.1824, 0.2742, 0.6354], ["O", 0.4301, 0.5122, 0.7076], ["O", 0.6517, 0.1463, 0.8241], ["Hf", 0.7757, 0.5317, 0.4843], ["O", 0.3927, 0.3461, 0.4562], ["O", 0.2047, 0.7662, 0.5951], ["O", 0.5429, 0.5333, 0.2816], ["O", 0.9269, 0.0357, 0.2296], ["O", 0.454, 0.9194, 0.7873], ["O", 0.6079, 0.4273, 0.3723], ["O", 0.5424, 0.4111, 0.6433], ["Hf", 0.3402, 0.817, 0.7252], ["O", 0.4516, 0.6195, 0.577], ["Hf", 0.0399, 0.7495, 0.5533], ["O", 0.8197, 0.1818, 0.5051], ["O", 0.2227, 0.5283, 0.631], ["O", 0.2088, 0.6685, 0.3902], ["H", 0.9088, 0.7108, 0.2471], ["H", 0.878, 0.0418, 0.1994], ["H", 0.1087, 0.1922, 0.2484], ["H", 0.2588, 0.4654, 0.2515], ["H", 0.7818, 0.0492, 0.9221], ["H", 0.2696, 0.1216, 0.8079], ["H", 0.9815, 0.5577, 0.8398], ["H", 0.2236, 0.1563, 0.8975]]}, "definitions": "The barrier for holes is the channel's valence edge less the insulator's, and that for electrons is the insulator's conduction edge less the channel's. By our own rule, the glass's valence edge passes over one filled level for every 20 anions, which in oxides usually puts it 0.2 to 0.7 eV under the highest, and with nitrogen can put it further. Its conduction edge passes over up to as many empty levels that are spread over fewer than ten atoms.", "run_times": ["r²SCAN and HSE06 on the channel in our DFT code, 2 runs (3 to 12 atoms): 8 to 30 s each on 16 vCPUs (AMD EPYC, Intel Xeon).", "melt, quench and vibrations of the glass with PET-MAD, 6 runs (104 atoms): 1,465 to 3,469 s each on 4 vCPUs (AMD EPYC, Intel Xeon).", "r²SCAN relaxation of the glass in our DFT code, 6 runs (104 atoms): 164 to 480 s each on 16 vCPUs (AMD EPYC).", "levels of the glass in our DFT code, once with HSE06 and twice with dielectric-dependent PBE0, 6 runs (104 atoms): 425 to 805 s each on 16 vCPUs (AMD EPYC, Intel Xeon).", "melt and quench of the film with PET-MAD, 16 runs (119 atoms): 692 to 2,290 s each on 4 vCPUs (AMD EPYC, Intel Xeon).", "relaxation of the sheet on the film with PET-MAD and D3, 16 runs (155 atoms): 461 to 688 s each on 4 vCPUs (AMD EPYC).", "r²SCAN+rVV10 relaxation of the stack in our DFT code, 16 runs (155 atoms): 71 to 231 s each on 16 vCPUs (AMD EPYC, Intel Xeon)."]}